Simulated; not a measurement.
{"formula": "Cs2LiPuBr6", "space_group": "P-3m1", "property": "effective masses", "method": {"name": "r²SCAN+rVV10 without spin–orbit coupling or phonons, as the bare bands' conductivity masses, averaged over each edge's carriers at 300 K", "program": "The DFT code and BoltzTraP2 26.3.1"}, "notes": ["A carrier's mass is the harmonic mean over directions.", "The distance to the next band is the least at one k-point, among the states within 0.1 eV of the edge.", "The masses are averaged over magnetic domains.", "The moments are held in their order, which a real crystal may have lost at 300 K. Another order, even of nearly the same energy, can halve or double a heavy mass.", "Values are capped at 50 mₑ. A heavier mass is only rough, and the interpolation's noise can make it far too light.", "In reality an actinide's 5f bands are much changed by spin–orbit coupling and by correlation, which are left out, so the figures for any edge that is made of them are only a rough guide.", "The remaining notes are on the crystal's structure and ground state.", "A partly filled 5f shell has several states in r²SCAN, and a calculation can end in one that is up to 0.1 eV per atom above the lowest, with another gap and another ranking of the magnetic orders.", "r²SCAN puts the filled 5f levels of plutonium too high and the empty ones too low, so the real gap may be much wider than r²SCAN's, as it was by 1.5 to 2 eV in our tests of three dioxides.", "With spin–orbit coupling a gap in r²SCAN+rVV10 is usually too narrow, so it needn't be nearer the real one than the gap without.", "r²SCAN+rVV10 can choose the wrong magnetic order, or give one to a crystal that really has none."], "caution": "Some of these results are doubtful; see the notes after them.", "structure": {"cell": {"a": 7.679, "c": 6.735}, "sites": [["Cs", "2d", "1/3", "2/3", 0.2382], ["Li", "1a", 0, 0, 0], ["Pu", "1b", 0, 0, 0.5], ["Br", "6i", 0.168, 0.832, 0.7618]], "relaxed_in": "r²SCAN+rVV10", "starting_structure": "a calculated one from the Alexandria database"}, "values": {"electron_mass_mₑ": "over 50", "electron_masses_by_direction_mₑ": {"in the ab plane": 37, "along c": "over 50"}, "electron_density_of_states_mass_mₑ": 20, "effective_density_of_conduction_states_at_300_K_per_cm3": 2.3e+21, "distance_to_the_next_conduction_band_of_its_spin_eV": 0.0, "hole_mass_mₑ": "over 50", "hole_masses_by_direction_mₑ": {"in the ab plane": "over 50", "along c": "over 50"}, "hole_density_of_states_mass_mₑ": 23, "effective_density_of_valence_states_at_300_K_per_cm3": 2.7e+21, "distance_to_the_next_valence_band_of_its_spin_eV": 0.15}, "ground_state": {"method": "r²SCAN+rVV10", "program": "dft", "energy_above_hull_meV_per_atom": 11, "magnetic_order": "antiferromagnetic"}, "notes_on_the_results": {"notes": ["Electrons: 36.7 mₑ in the ab plane and 1400 along c, with a harmonic mean of 54. Their density-of-states mass, with all bands and valleys, is 20.3 mₑ. At the edge's own wavevector, the next band of its spin lies 0.08 eV higher. Among the states within 0.1 eV of the edge, that vertical distance falls to zero.", "Holes: 3300 mₑ in the ab plane and 5700 along c, with a harmonic mean of 3800. Their density-of-states mass, with all bands and valleys, is 22.5 mₑ. At the edge's own wavevector, the next band of its spin lies 0.21 eV lower. Among the states within 0.1 eV of the edge, that vertical distance falls to about 0.15 eV.", "The gap of these bands, 1.04 eV, is well under HSE06's, 3.53, so their edges may be other states than the real ones, or have other shapes.", "The magnetic cell is twice as large as the crystal's primitive cell. That folds the bands, so the next band can be the same one, brought from another wavevector.", "The remaining notes are on the crystal's structure and ground state.", "The crystal lies 11 meV per atom above another structure of this formula, one built by analogy with a form of Cs₂LiCeBr₆, in space group Fm-3m.", "The ground state's moments on plutonium are the spins alone, without the orbital moments that spin–orbit coupling brings. The real moments on plutonium, and their order, may be quite different, or they may vanish."], "on_the_method": {"known_error": "We have no test on magnets or on bands as narrow as its electrons' and holes', whose masses depend strongly on the functional, and whose real carriers often hop as small polarons."}}, "run_times": {"this_property": ["r²SCAN+rVV10 single point with band energies, 5 runs (20 atoms, 72 k-points, spin-polarised): from 81 s (bands at 1 k-point) to 12 min (bands at 320 k-points) on 16 vCPUs (Intel Xeon), summing to 28 min.", "BoltzTraP2, band interpolation and Boltzmann transport (20 atoms, 10 bands, 32 irreducible k-points): 4 s on 4 vCPUs (AMD EPYC).", "Together these used 7.6 vCPU-hours."]}}